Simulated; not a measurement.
{"formula": "Mn4SnSb3", "space_group": "P-6m2", "property": "magnetic moments under pressure", "method": {"name": "r²SCAN, from cells of slightly less and more volume with the shape and atoms relaxed, at 0 K", "program": "dft", "known_error": "In our tests of r²SCAN on three strongly magnetic metals, the net moment's fall with pressure was within 12% of the measured one in two of them, but three times too small in YFe₂, and in 29 crystals whose d ln m/d ln V was 1 or more, another meta-GGA found no magnetic order in half, and typically differed by a factor of two in the rest."}, "notes": ["r²SCAN can give V, Cr or Mn moments that are too large, or that the real metal lacks, and may then make it far too soft. In one test, on ten metals in which a third or more of the atoms were of those elements and had at least 1 μB, three bulk moduli were 24 to 43% below the measured ones, and the rest within 18%.", "The values leave out spin–orbit coupling.", "The remaining notes are on the crystal's structure and ground state.", "r²SCAN puts grey tin, the reference for Sn, about 0.1 eV per atom too far below white tin, the metal (against the real difference in Mehl et al., arXiv:2010.07168). So a metal's formation energy can be about 0.1 eV too high for each Sn atom, as our fit to measured intermetallics also finds, with a wide scatter. That changes its energy above the hull only where elemental Sn is a competing phase.", "r²SCAN can give a metal moments that are too large, or that the real one lacks, and can choose the wrong order.", "r²SCAN's large moments on Mn made several metals' volumes over 5% too large in our tests."], "caution": "Some of these results are doubtful; see the notes after them.", "values": {"log_moment_slope_with_log_volume": 0.65, "hydrostatic_bulk_modulus_GPa": 59.2}, "structure": {"cell": {"a": 4.125, "c": 11.629}, "sites": [["Mn", "2g", 0, 0, 0.124], ["Mn", "2g", 0, 0, 0.3745], ["Sn", "1c", "1/3", "2/3", 0], ["Sb", "1d", "1/3", "2/3", 0.5], ["Sb", "2i", "2/3", "1/3", 0.2467]], "relaxed_in": "r²SCAN", "starting_structure": "a calculated one, made by putting other elements into a structure from the Materials Project or the Crystallography Open Database and relaxing it with the learned potential PET-OMat"}, "ground_state": {"method": "r²SCAN", "program": "dft", "energy_above_hull_meV_per_atom": 8, "magnetic_order": "ferromagnetic"}, "notes_on_the_results": {"notes": ["With 2% less and more volume (steps of 0.02 in ln V), and the shape and atoms relaxed, in the same magnetic order, the pressure changes by +1.24 and −1.13 GPa, which is a bulk modulus of 59.2 GPa. Each 1% of volume changes a by 0.29% and c by 0.41%.", "The integral of the spin density's size, which is 2.14 μB per atom, changes by −1.31% when squeezed and by +1.29% when stretched, so d ln m/d ln V is 0.65. The net moment changes by −0.151 and +0.150 μB per formula unit.", "Its elastic constants give a hydrostatic bulk modulus of 54.0 GPa instead, so the modulus and any slopes are rough."]}, "run_times": {"this_property": ["r²SCAN relaxation in a fixed cell, 5 runs (8 atoms, 720 k-points, spin-polarised): from 17 s (1 step) to 31 s (4 steps) on 16 vCPUs (AMD EPYC), summing to 2.0 min."]}}